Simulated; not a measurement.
{"formula": "LaYPd2", "space_group": "P2_1/m", "property": "electric field gradients and quadrupole couplings", "method": {"name": "r²SCAN", "program": "our DFT code", "known_error": "In our tests on 74 crystals, 83 quadrupole couplings of various elements lay typically 10% from the measured ones, and within 25% four times in five, though small ones can be far off."}, "notes": ["The gradients are for atoms at rest. Vzz is the tensor's principal value of largest size. A coupling is the size of eQVzz/h, for the isotope's tabulated quadrupole moment Q (Stone, IAEA, INDC(NDS)-0833, 2021). A site's number counts its element's sites in the structure's order."], "caution": "Some of these results are doubtful; see the notes after them.", "structure": {"cell": {"a": 5.657, "b": 4.646, "c": 7.719, "beta": 109.52}, "sites": [["La", "2e", 0.2269, 0.25, 0.4269], ["Y", "2e", 0.2279, 0.25, 0.9369], ["Pd", "2e", 0.6732, 0.25, 0.2746], ["Pd", "2e", 0.6731, 0.25, 0.8103]], "relaxed_in": "r²SCAN", "starting_structure": "a guess, made by putting other elements into another crystal's structure, and relaxing or resizing it with learned potentials"}, "values": {"sites": {"La": {"Vzz_1e21_V_per_m2": 5.62, "asymmetry": 0.52, "Vzz_axis": "at 16° to its shortest bond (to Pd)", "isotope": "139La", "quadrupole_coupling_size_MHz": 28.0, "highest_NQR_line_MHz": 5.82}, "Y": {"Vzz_1e21_V_per_m2": 2.52, "asymmetry": 0.98}, "Pd1": {"Vzz_1e21_V_per_m2": -8.15, "asymmetry": 0.46, "isotope": "105Pd", "quadrupole_coupling_size_MHz": 130, "highest_NQR_line_MHz": 37.5}, "Pd2": {"Vzz_1e21_V_per_m2": -4.85, "asymmetry": 0.94, "isotope": "105Pd", "quadrupole_coupling_size_MHz": 77.4, "highest_NQR_line_MHz": 20.7}}}, "ground_state": {"method": "r²SCAN", "program": "our DFT code", "energy_above_hull_meV_per_atom": 5, "magnetic_order": "none"}, "notes_on_the_results": {"notes": ["The gradient at Pd1 and Pd2 is what is left of large parts that cancel. In our repeats of gradients over 0.3 × 10²¹ V/m² that passed our other checks, our DFT code's and VASP's sizes differed by over a quarter at 3 of 36 sites of Pd and 12 of 55 of Pt.", "At Y, Pd1 and Pd2, a coarser mesh of k-points may change the gradient by up to a quarter, or by 0.04 × 10²¹ V/m² where it is small.", "Where the asymmetry is near 1, Vzz's sign and axis say little."]}, "run_times": {"this_property": ["Our DFT code, r²SCAN single point with electric field gradients, 2 runs (8 atoms): 21 s (972 k-points) and 36 s (2,112 k-points) on 16 vCPUs (AMD EPYC)."]}}